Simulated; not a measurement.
{"formula": "MgGaAlTeSe3", "space_group": "P1", "property": "electronic permittivity and Born charges", "method": {"name": "HSE06 perturbation theory, with the ions held, on the structure from r²SCAN+rVV10", "program": "dft", "known_error": "In our tests of HSE06 on 19 crystals without moments, the electronic permittivity was typically 2% from the measured one, and at worst 35% too low."}, "notes": ["The indices and the reflectance, at normal incidence, hold well below the gap and above the vibrations, and the polarisability is by Clausius and Mossotti's relation. A single permittivity is a mean over directions, and the single index and the reflectance follow from the mean electronic permittivity. The principal indices are listed lowest first, and the birefringence is their spread.", "Tensors have x along a and y in the plane of a and b, and a Born tensor is that of the atom at its site's listed position, with a row for each direction of the field. An element's sites are numbered in the structure's order.", "The structure's stability wasn't tested in HSE06.", "The values leave out spin–orbit coupling.", "The remaining notes are on the crystal's structure and ground state.", "The gap in r²SCAN+rVV10 is typically 20 to 30% too narrow, by our tests."], "values": {"electronic_permittivity": 5.78, "refractive_index": 2.4, "principal_refractive_indices": [2.381, 2.393, 2.439], "birefringence": 0.058, "reflectance_below_the_gap": 0.17, "electronic_polarisability_Å3_per_formula_unit": 27.5, "electronic_permittivity_tensor": [[5.72, -0.04, -0.06], [-0.04, 5.7, 0.03], [-0.06, 0.03, 5.93]], "born_charges_e": [{"site": "Mg", "mean": 2.07, "tensor": [[2.14, -0.27, 0.02], [0.24, 2.27, -0.04], [0.09, -0.08, 1.8]]}, {"site": "Ga", "mean": 2.62, "tensor": [[2.56, 0.42, -0.03], [-0.49, 2.5, 0.01], [-0.05, 0.12, 2.78]]}, {"site": "Al", "mean": 2.45, "tensor": [[2.3, -0.5, 0.06], [0.5, 2.35, 0], [-0.03, 0.05, 2.68]]}, {"site": "Te", "mean": -1.43, "tensor": [[-1.2, 0.39, -0.4], [0.21, -1.63, -0.35], [-0.42, -0.39, -1.46]]}, {"site": "Se1", "mean": -1.9, "tensor": [[-2.05, -0.23, -0.47], [-0.38, -1.7, 0.15], [-0.53, 0.23, -1.96]]}, {"site": "Se2", "mean": -1.88, "tensor": [[-2.03, -0.24, 0.48], [-0.34, -1.71, -0.36], [0.63, -0.44, -1.91]]}, {"site": "Se3", "mean": -1.91, "tensor": [[-1.71, 0.43, 0.35], [0.25, -2.08, 0.6], [0.32, 0.52, -1.93]]}]}, "structure": {"cell": {"a": 5.798, "b": 5.914, "c": 6.777, "alpha": 114.26, "beta": 114.51, "gamma": 91.06}, "sites": [["Mg", "1a", 0, 0, 0], ["Ga", "1a", 0.5276, 0.4895, 0.0132], ["Al", "1a", 0.7862, 0.2624, 0.5235], ["Te", "1a", 0.4071, 0.8624, 0.2974], ["Se", "1a", 0.1528, 0.1306, 0.7461], ["Se", "1a", 0.6255, 0.5963, 0.7429], ["Se", "1a", 0.9007, 0.3941, 0.2786]], "relaxed_in": "r²SCAN+rVV10", "starting_structure": "a calculated one from the Open Quantum Materials Database"}, "ground_state": {"method": "r²SCAN+rVV10", "program": "dft", "energy_above_hull_meV_per_atom": 37, "magnetic_order": "none"}, "run_times": {"this_property": ["HSE06 single point (7 atoms, 3×3×3 k-mesh): 13 s on 16 vCPUs (AMD EPYC).", "HSE06 DFPT permittivity and Born charges with their ground state (7 atoms, 3×3×3 k-mesh, further k-points of its own for the field's response): 3.2 min on 16 vCPUs (AMD EPYC).", "Together these used 55 vCPU-minutes."]}}